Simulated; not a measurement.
{"material": "amorphous Ga₀.₉Sn₀.₁O₁.₅₅ on 4H-SiC", "family": "amorphous insulators on GaN and silicon carbide", "design": {"channel": "4H-SiC", "host": "Ga", "guest": "Sn", "share": 0.1, "nitrogen": 0}, "what": "one cell of amorphous Ga₀.₉Sn₀.₁O₁.₅₅", "formula": "Ga44Sn5O76", "method": "Quenched from the melt with the learned potential PET-MAD, which also gave the vibrations, and relaxed with its cell in r²SCAN (our DFT code). The gap with vibrations is from one snapshot, so its difference from the gap at rest is noisy. A gap is at Γ. It passes over one filled level for every 20 anions, and up to as many empty ones that are spread over fewer than ten atoms. The optical permittivity is from r²SCAN in VASP.", "check_against_measurements": {"summary": "Barriers for holes were compared with 18 photoemission values from three groups, mostly of simple oxides on GaN. A change of insulator within one group's values was 0.63 eV off, against 1.03 eV for predicting no change, but among the metal oxides alone it was hardly better than predicting no change. Barriers for electrons failed the same check (1.6 eV off, no better than no change), and oxynitrides, the interface's own dipole and the other properties are unchecked.", "properties": {"barrier for holes": {"bar": "missed, with an error in a change of 0.63 eV, where 0.5 was allowed and predicting no change gives 1.03", "least_change_taken_as_resolved": "0.65 eV"}}, "failed": {"barrier for electrons": "an error in a change of 1.63 eV, against a bar of 0.50 and 1.60 for predicting no change"}}, "known_limit": "Against 12 measured cases on GaN and SiC, ten of this method's conduction edges were within about 0.8 eV, as often high as low. MgO's was about 3 eV too low, and that of an oxide of Al and Ti 1.5 eV too high. So a change in the barrier for electrons between insulators was no better than predicting none.", "caveats": ["By our own rule, a cell is partly crystallised if its cations' strongest Bragg peak is over half a perfect crystal's. Glassy ones have 0.15 to 0.4 of it, and some lie between.", "The hybrid's gaps of these glasses can miss those of real films by about 2 eV either way. Silica's is 9.9 eV against a measured 8.9 (Afanas'ev and Stesmans, 2000), and MgO's barriers on GaN are 2.3 eV for holes and 0.1 for electrons, against a measured 1.2 and 2.8 (Supardan and colleagues, 2019)."], "quench_ps": 13.8, "partly_crystallised": false, "density_g_cm3": 5.176, "optical_permittivity_zz": 3.517, "gap_ev": {"r2scan": 2.379, "hse06": 3.49, "dielectric_dependent_pbe0": 4.564, "dielectric_dependent_pbe0_with_vibrations": 4.501}, "cations": {"Ga": {"anions_around": 4.568, "median_bond_angstrom": 1.888}, "Sn": {"anions_around": 5.6, "median_bond_angstrom": 2.051}}, "largest_force_left_ev_angstrom": 0.041, "structure_from_learned_potential": {"lattice_angstrom": [[11.596, 0.0, 0.0], [0.0, 11.596, 0.0], [0.0, 0.0, 11.596]], "sites_fractional": [["Ga", 0.5134, 0.5239, 0.7044], ["O", 0.4308, 0.6137, 0.8098], ["O", 0.0723, 0.562, 0.801], ["O", 0.6812, 0.5376, 0.7175], ["Ga", 0.9785, 0.6417, 0.8976], ["Ga", 0.3398, 0.7852, 0.4262], ["O", 0.4965, 0.4216, 0.2618], ["Ga", 0.0167, 0.9001, 0.4599], ["Ga", 0.0359, 0.5244, 0.6472], ["Ga", 0.2723, 0.0529, 0.431], ["Ga", 0.8226, 0.0452, 0.6116], ["O", 0.9793, 0.1567, 0.067], ["O", 0.1771, 0.9949, 0.1499], ["O", 0.5441, 0.0196, 0.3795], ["O", 0.3349, 0.2261, 0.0788], ["Ga", 0.6867, 0.0782, 0.1183], ["Ga", 0.2501, 0.131, 0.1757], ["O", 0.1668, 0.2276, 0.5006], ["Ga", 0.2809, 0.9727, 0.8882], ["Ga", 0.205, 0.8255, 0.6753], ["O", 0.1608, 0.0674, 0.9309], ["Ga", 0.781, 0.3351, 0.1531], ["O", 0.3846, 0.41, 0.9492], ["O", 0.6555, 0.8255, 0.8949], ["O", 0.3943, 0.0417, 0.1654], ["O", 0.9247, 0.002, 0.9317], ["O", 0.5972, 0.4702, 0.926], ["Sn", 0.6038, 0.3752, 0.3789], ["O", 0.3764, 0.0777, 0.5453], ["O", 0.7442, 0.0759, 0.8243], ["O", 0.529, 0.0887, 0.6916], ["O", 0.2616, 0.2253, 0.7414], ["O", 0.8178, 0.905, 0.6856], ["Ga", 0.7875, 0.1479, 0.3851], ["O", 0.9828, 0.8868, 0.1367], ["O", 0.5238, 0.232, 0.4266], ["O", 0.8847, 0.5534, 0.3934], ["O", 0.9348, 0.1579, 0.6381], ["O", 0.9187, 0.2319, 0.4163], ["Ga", 0.4643, 0.136, 0.0409], ["Ga", 0.7754, 0.604, 0.0808], ["O", 0.4238, 0.5903, 0.1198], ["O", 0.7415, 0.9201, 0.0966], ["Ga", 0.1586, 0.2179, 0.8709], ["Ga", 0.7373, 0.4698, 0.8524], ["Ga", 0.436, 0.5638, 0.9609], ["Sn", 0.7999, 0.9048, 0.8675], ["Ga", 0.2299, 0.3385, 0.6233], ["Ga", 0.7777, 0.6675, 0.3517], ["Ga", 0.5682, 0.6549, 0.4689], ["O", 0.1196, 0.5894, 0.5247], ["O", 0.2727, 0.4996, 0.6767], ["O", 0.1341, 0.2367, 0.2256], ["O", 0.7198, 0.6744, 0.5123], ["O", 0.9248, 0.392, 0.1337], ["O", 0.2027, 0.7479, 0.8121], ["Ga", 0.2949, 0.5684, 0.528], ["O", 0.3228, 0.6344, 0.3731], ["O", 0.4019, 0.0731, 0.8725], ["Ga", 0.2452, 0.5891, 0.8038], ["Ga", 0.476, 0.1374, 0.2935], ["O", 0.815, 0.3297, 0.8227], ["O", 0.7085, 0.117, 0.5248], ["O", 0.7578, 0.2093, 0.0526], ["O", 0.2483, 0.7507, 0.159], ["Ga", 0.2854, 0.3765, 0.0642], ["Ga", 0.9389, 0.3046, 0.71], ["O", 0.1487, 0.3306, 0.9904], ["Ga", 0.2176, 0.7359, 0.9932], ["Ga", 0.5652, 0.8749, 0.3188], ["O", 0.2925, 0.4069, 0.482], ["O", 0.0605, 0.7001, 0.0206], ["O", 0.9579, 0.8067, 0.3495], ["O", 0.5562, 0.2177, 0.9285], ["Sn", 0.8664, 0.173, 0.9229], ["O", 0.901, 0.0106, 0.472], ["Ga", 0.0449, 0.5684, 0.3862], ["O", 0.8984, 0.4246, 0.5985], ["Ga", 0.923, 0.7823, 0.6765], ["Ga", 0.8872, 0.3887, 0.4333], ["O", 0.5689, 0.1758, 0.1724], ["Sn", 0.2029, 0.3313, 0.3548], ["Sn", 0.8434, 0.8938, 0.2365], ["O", 0.7851, 0.0581, 0.2564], ["O", 0.4995, 0.7929, 0.4381], ["Ga", 0.7775, 0.5453, 0.5905], ["O", 0.2634, 0.9639, 0.7278], ["Ga", 0.6063, 0.8355, 0.0492], ["Ga", 0.024, 0.7323, 0.1756], ["O", 0.1059, 0.6261, 0.2569], ["Ga", 0.5058, 0.3483, 0.8669], ["O", 0.6283, 0.5984, 0.3279], ["Ga", 0.2796, 0.603, 0.22], ["O", 0.4996, 0.8448, 0.1773], ["O", 0.2508, 0.4408, 0.2086], ["O", 0.2649, 0.5881, 0.9636], ["O", 0.7178, 0.8233, 0.3301], ["Ga", 0.544, 0.1051, 0.5287], ["O", 0.7054, 0.4741, 0.1431], ["O", 0.2913, 0.7454, 0.5708], ["Ga", 0.3276, 0.8936, 0.1643], ["O", 0.3048, 0.9139, 0.3456], ["O", 0.7413, 0.2912, 0.3041], ["O", 0.9085, 0.6326, 0.6409], ["O", 0.0543, 0.8414, 0.6062], ["Ga", 0.3626, 0.0972, 0.7062], ["O", 0.0838, 0.3705, 0.6768], ["O", 0.4932, 0.3685, 0.7145], ["O", 0.9196, 0.777, 0.8358], ["Ga", 0.5798, 0.0823, 0.8453], ["O", 0.8585, 0.6899, 0.1909], ["O", 0.1194, 0.0205, 0.4523], ["Ga", 0.563, 0.5511, 0.1859], ["O", 0.3155, 0.8633, 0.9917], ["O", 0.0046, 0.2267, 0.8378], ["O", 0.4718, 0.5678, 0.5546], ["O", 0.7203, 0.4206, 0.4894], ["Ga", 0.0263, 0.1481, 0.5019], ["O", 0.3163, 0.1719, 0.3267], ["Ga", 0.0497, 0.0128, 0.049], ["Ga", 0.0413, 0.2959, 0.1096], ["O", 0.6353, 0.677, 0.0853], ["O", 0.5768, 0.016, 0.0023], ["O", 0.8409, 0.5657, 0.94], ["O", 0.049, 0.4096, 0.3803]]}, "structure_after_r2scan": {"lattice_angstrom": [[11.599, 0.244, 0.14], [0.244, 11.945, -0.161], [0.14, -0.161, 11.303]], "sites_fractional": [["Ga", 0.5171, 0.5228, 0.7041], ["O", 0.4289, 0.6084, 0.8146], ["O", 0.0724, 0.5747, 0.8055], ["O", 0.6824, 0.5377, 0.7204], ["Ga", 0.9723, 0.6522, 0.9074], ["Ga", 0.336, 0.7806, 0.4256], ["O", 0.5019, 0.4235, 0.2746], ["Ga", 0.0175, 0.913, 0.4634], ["Ga", 0.0342, 0.5325, 0.652], ["Ga", 0.274, 0.0482, 0.4305], ["Ga", 0.82, 0.0681, 0.6243], ["O", 0.9789, 0.1648, 0.0638], ["O", 0.1669, 0.9986, 0.1576], ["O", 0.5435, 0.0128, 0.3706], ["O", 0.3343, 0.2214, 0.0797], ["Ga", 0.7043, 0.0724, 0.1019], ["Ga", 0.2472, 0.1255, 0.1709], ["O", 0.168, 0.2351, 0.5], ["Ga", 0.2796, 0.9661, 0.8934], ["Ga", 0.1985, 0.8293, 0.6784], ["O", 0.1553, 0.0627, 0.9335], ["Ga", 0.7813, 0.327, 0.1565], ["O", 0.3812, 0.4104, 0.9518], ["O", 0.6477, 0.7995, 0.8994], ["O", 0.3896, 0.0303, 0.1448], ["O", 0.8964, 0.0116, 0.9429], ["O", 0.5949, 0.4675, 0.9337], ["Sn", 0.6036, 0.3546, 0.3842], ["O", 0.3773, 0.0708, 0.5447], ["O", 0.7663, 0.1388, 0.7714], ["O", 0.5307, 0.0905, 0.6848], ["O", 0.2666, 0.2218, 0.7426], ["O", 0.8116, 0.9225, 0.7014], ["Ga", 0.7986, 0.1363, 0.3777], ["O", 0.9816, 0.8883, 0.1261], ["O", 0.5125, 0.2229, 0.4174], ["O", 0.8825, 0.5607, 0.4031], ["O", 0.9329, 0.1818, 0.622], ["O", 0.9209, 0.234, 0.3961], ["Ga", 0.4565, 0.1278, 0.0204], ["Ga", 0.7839, 0.5907, 0.1001], ["O", 0.4205, 0.5892, 0.1302], ["O", 0.728, 0.899, 0.0956], ["Ga", 0.1594, 0.2088, 0.8717], ["Ga", 0.738, 0.4792, 0.8605], ["Ga", 0.4305, 0.559, 0.9676], ["Sn", 0.7768, 0.9018, 0.8894], ["Ga", 0.2313, 0.3403, 0.6277], ["Ga", 0.7701, 0.6683, 0.3564], ["Ga", 0.5607, 0.6565, 0.4754], ["O", 0.12, 0.5867, 0.5255], ["O", 0.2748, 0.4977, 0.6789], ["O", 0.1361, 0.238, 0.2267], ["O", 0.7099, 0.6758, 0.5213], ["O", 0.9212, 0.3892, 0.151], ["O", 0.2016, 0.7498, 0.8143], ["Ga", 0.2939, 0.5646, 0.5272], ["O", 0.324, 0.6322, 0.3729], ["O", 0.3984, 0.061, 0.8802], ["Ga", 0.244, 0.5915, 0.8057], ["Ga", 0.4751, 0.1222, 0.2792], ["O", 0.8322, 0.3496, 0.8358], ["O", 0.7062, 0.1218, 0.5166], ["O", 0.7556, 0.2136, 0.0451], ["O", 0.2324, 0.7566, 0.1687], ["Ga", 0.2819, 0.3667, 0.0639], ["Ga", 0.9446, 0.3156, 0.7117], ["O", 0.1467, 0.3251, 0.9902], ["Ga", 0.211, 0.7392, 0.9893], ["Ga", 0.5645, 0.8657, 0.3227], ["O", 0.2946, 0.4045, 0.4815], ["O", 0.0597, 0.7031, 0.029], ["O", 0.981, 0.819, 0.3404], ["O", 0.5435, 0.2175, 0.9174], ["Sn", 0.8701, 0.1801, 0.9131], ["O", 0.8962, 0.0166, 0.475], ["Ga", 0.0412, 0.5672, 0.3867], ["O", 0.9006, 0.4364, 0.6004], ["Ga", 0.914, 0.7956, 0.6857], ["Ga", 0.8912, 0.3897, 0.433], ["O", 0.5645, 0.1431, 0.1469], ["Sn", 0.2053, 0.3315, 0.3549], ["Sn", 0.8414, 0.8775, 0.2296], ["O", 0.7977, 0.046, 0.2411], ["O", 0.4929, 0.794, 0.4453], ["Ga", 0.7834, 0.5565, 0.5932], ["O", 0.267, 0.9592, 0.7291], ["Ga", 0.6044, 0.7992, 0.0558], ["Ga", 0.0612, 0.7549, 0.191], ["O", 0.1073, 0.6181, 0.2552], ["Ga", 0.5081, 0.3536, 0.8663], ["O", 0.6217, 0.6163, 0.3269], ["Ga", 0.2751, 0.5969, 0.2205], ["O", 0.4954, 0.8358, 0.1787], ["O", 0.2539, 0.4353, 0.2115], ["O", 0.263, 0.5929, 0.9699], ["O", 0.7205, 0.8275, 0.3431], ["Ga", 0.5445, 0.1014, 0.5182], ["O", 0.7098, 0.4666, 0.1562], ["O", 0.2825, 0.7431, 0.5709], ["Ga", 0.3214, 0.8914, 0.1661], ["O", 0.3039, 0.9083, 0.3447], ["O", 0.7245, 0.2603, 0.2918], ["O", 0.9063, 0.6466, 0.6477], ["O", 0.0477, 0.8497, 0.6117], ["Ga", 0.3656, 0.0883, 0.7101], ["O", 0.0857, 0.3812, 0.6845], ["O", 0.5056, 0.3713, 0.7098], ["O", 0.9106, 0.7855, 0.85], ["Ga", 0.6162, 0.1165, 0.8145], ["O", 0.8523, 0.6916, 0.2032], ["O", 0.1199, 0.0277, 0.4583], ["Ga", 0.5623, 0.5443, 0.1949], ["O", 0.3106, 0.8566, 0.9949], ["O", 0.0113, 0.2165, 0.825], ["O", 0.4689, 0.5658, 0.5554], ["O", 0.7273, 0.4206, 0.4749], ["Ga", 0.0299, 0.1617, 0.4925], ["O", 0.3165, 0.1581, 0.3221], ["Ga", 0.0391, 0.0177, 0.0541], ["Ga", 0.0399, 0.296, 0.1141], ["O", 0.6357, 0.6535, 0.0905], ["O", 0.6543, 0.0273, 0.9414], ["O", 0.8424, 0.5702, 0.9477], ["O", 0.0488, 0.4119, 0.3818]]}, "run_times": ["r²SCAN and HSE06 on the channel's crystal in our DFT code (8 atoms): 8 s on 16 vCPUs (Intel Xeon).", "melt, quench and vibrations of the glass with PET-MAD, 6 runs (125 atoms): 1,411 to 2,891 s each on 4 vCPUs (AMD EPYC, Intel Xeon).", "r²SCAN relaxation of the glass in our DFT code, 6 runs (125 atoms): 175 to 700 s each on 16 vCPUs (Intel Xeon).", "levels of the glass in our DFT code, once with HSE06 and twice with dielectric-dependent PBE0, 6 runs (125 atoms): 685 to 1,066 s each on 16 vCPUs (Intel Xeon).", "melt and quench of the insulator on the channel with PET-MAD, 10 runs (292 atoms): 824 to 1,701 s each on 16 vCPUs (AMD EPYC, Intel Xeon).", "r²SCAN relaxation of the stack in our DFT code, 10 runs (388 atoms): 223 to 685 s each on 16 vCPUs (Intel Xeon)."]}